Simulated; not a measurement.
{"formula": "SrAu2SiTe4", "space_group": "I222", "property": "Raman spectrum", "method": {"name": "harmonic modes at Γ, from force constants by displacements in r²SCAN+rVV10, and Born charges and Raman tensors by perturbation theory in r²SCAN, with Placzek's formula for a powder's areas at 532 nm and 300 K, off resonance", "program": "Our DFT code, with our own scripts for the modes, their symmetries and their areas", "known_error": "In our tests on 40 insulators, half of 110 measured Raman lines were met within 1.4%, and nine in ten within 7%."}, "notes": ["Strongest means of largest area. Widths aren't calculated, and a narrow line may stand taller.", "Only a few kinds of bond are examined in naming a mode's motion, so it may also stretch others.", "Polar modes are given at their transverse frequencies, with only the Raman area that is scattered within about 15 cm⁻¹ of those. Their longitudinal and oblique waves scatter at other frequencies, and are left out of the lines, the total and the shares.", "Stability away from Γ wasn't calculated.", "The values leave out spin–orbit coupling.", "The remaining notes are on the crystal's structure and ground state.", "The ground state's two gaps alone don't show whether spin–orbit coupling has inverted the bands.", "Without spin–orbit coupling, a narrow gap in r²SCAN+rVV10 of a compound of Sb, Te, Hg or Tl can be too wide as well as too narrow."], "caution": "Some of these results are doubtful; see the notes after them.", "values": {"lines_allowed_by_symmetry": 21, "strongest_line_cm-1": null, "strongest_line_percent_of_area": null, "strongest_line_efficiency_1e-9_per_cm_per_sr": null, "total_efficiency_1e-9_per_cm_per_sr": null, "lines": [{"frequency_cm-1": 9, "symmetry": "B1", "area_percent_of_strongest": null, "kinetic_energy_and_motion": "Te 35%, Sr 34%, Au 30%"}, {"frequency_cm-1": 25, "symmetry": "B3", "area_percent_of_strongest": null, "kinetic_energy_and_motion": "Sr 47%, Te 42%"}, {"frequency_cm-1": 34, "symmetry": "B3", "area_percent_of_strongest": null, "kinetic_energy_and_motion": "Au 89%"}, {"frequency_cm-1": 42, "symmetry": "B2", "area_percent_of_strongest": null, "kinetic_energy_and_motion": "Au 60%, Te 28%"}, {"frequency_cm-1": 48, "symmetry": "B1", "area_percent_of_strongest": null, "kinetic_energy_and_motion": "Au 46%, Te 36%"}, {"frequency_cm-1": 63, "symmetry": "B1", "area_percent_of_strongest": null, "kinetic_energy_and_motion": "Te 50%, Au 37%"}, {"frequency_cm-1": 71, "symmetry": "A", "area_percent_of_strongest": null, "kinetic_energy_and_motion": "Au 100%"}, {"frequency_cm-1": 86, "symmetry": "B2", "area_percent_of_strongest": null, "kinetic_energy_and_motion": "Te 66%, Sr 27%"}, {"frequency_cm-1": 87, "symmetry": "B3", "area_percent_of_strongest": null, "kinetic_energy_and_motion": "Te 60%, Sr 39%"}, {"frequency_cm-1": 88, "symmetry": "A", "area_percent_of_strongest": null, "kinetic_energy_and_motion": "Te 100%"}, {"frequency_cm-1": 93, "symmetry": "B1", "area_percent_of_strongest": null, "kinetic_energy_and_motion": "Te 65%, Sr 34%"}, {"frequency_cm-1": 101, "symmetry": "B3", "area_percent_of_strongest": null, "kinetic_energy_and_motion": "Te 81%"}, {"frequency_cm-1": 126, "symmetry": "B2", "area_percent_of_strongest": null, "kinetic_energy_and_motion": "Sr 54%, Te 45%"}, {"frequency_cm-1": 139, "symmetry": "A", "area_percent_of_strongest": null, "kinetic_energy_and_motion": "Te 100%"}, {"frequency_cm-1": 141, "symmetry": "B2", "area_percent_of_strongest": null, "kinetic_energy_and_motion": "Te 99%; stretches Au–Te"}, {"frequency_cm-1": 145, "symmetry": "A", "area_percent_of_strongest": null, "kinetic_energy_and_motion": "Te 100%"}, {"frequency_cm-1": 179, "symmetry": "B3", "area_percent_of_strongest": null, "kinetic_energy_and_motion": "Te 50%, Au 50%; stretches Au–Te"}, {"frequency_cm-1": 182, "symmetry": "B1", "area_percent_of_strongest": null, "kinetic_energy_and_motion": "Te 52%, Au 48%; stretches Au–Te"}, {"frequency_cm-1": 332, "symmetry": "B3", "area_percent_of_strongest": null, "kinetic_energy_and_motion": "Si 89%; stretches Si–Te"}, {"frequency_cm-1": 342, "symmetry": "B2", "area_percent_of_strongest": null, "kinetic_energy_and_motion": "Si 89%; stretches Si–Te"}, {"frequency_cm-1": 352, "symmetry": "B1", "area_percent_of_strongest": null, "kinetic_energy_and_motion": "Si 88%; stretches Si–Te"}], "optical_modes_by_where_symmetry_allows_them": {"Raman": "4A", "Raman and infrared": "6B1 + 5B2 + 6B3"}, "mean_electronic_permittivity": null}, "structure": {"cell": {"a": 7.181, "b": 8.289, "c": 8.372}, "sites": [["Sr", "2a", 0, 0, 0], ["Au", "4h", 0.5, 0.3236, 0], ["Si", "2d", 0, 0.5, 0], ["Te", "8k", 0.2019, 0.3261, 0.1796]], "relaxed_in": "r²SCAN+rVV10", "starting_structure": "a calculated one from the Alexandria database"}, "ground_state": {"method": "r²SCAN+rVV10", "program": "our DFT code", "energy_above_hull_meV_per_atom": 60, "magnetic_order": "none"}, "repeats": [{"of": "the Raman spectrum", "report": ["Where the record gives no value, any figure that this repeat has for it isn't a value either.", "The force constants were calculated again, by displacements in VASP with r²SCAN+rVV10, on the first calculation's structure, with no atom relaxed again. The highest mode lies at 352 cm⁻¹."]}], "notes_on_the_results": {"notes": ["In r²SCAN+rVV10 the crystal has almost no gap, so any laser would be in resonance.", "In r²SCAN+rVV10 the least direct gap is only 0.20 eV, under our limit of 0.3 eV, below which the response to a field may not be converged.", "In r²SCAN+rVV10 the least direct gap is only 0.20 eV, under our limit of 0.7 eV, below which a response of third order depends strongly on the gap, and may not be converged. So the lines' areas, the permittivity and any longitudinal frequency are unsettled, and nothing that rests on them counts as a value.", "Its lines under 50 cm⁻¹ aren't counted among the strongest, in the shares or in the efficiencies. They lie close to the laser's own line, and their areas go nearly as the inverse square of an unsure frequency. As calculated, and in percent of the strongest line above 50 cm⁻¹, those areas are 61 at 9, 16 at 25, 33 at 34, 5 at 42 and 6 at 48 cm⁻¹.", "By the unsettled areas, the line of largest area above 50 cm⁻¹, at 139 cm⁻¹ and of symmetry A, has an efficiency of 29098 × 10⁻⁹ per cm and steradian, and 56% of the area of all the transverse lines above 50 cm⁻¹. Together, they have 51853 × 10⁻⁹ per cm and steradian.", "In the vibration at 139 cm⁻¹, with the largest move of an atom taken as 0.1 Å, the first-order changes of length include +0.05 Å for Si–Te (2.54 Å long), +0.08 Å for Au–Te (2.62 Å long) and −0.02 to −0.01 Å for Sr–Te (3.42 to 3.72 Å long, and changing most at 3.72).", "With a least direct gap of only 0.20 eV in r²SCAN+rVV10, the Raman strengths are rough, and in our test a gap of 1.2 eV gave ZnO the wrong strongest line. They grow fast as a gap narrows, so any error in the gap shows in them, and a laser of 2.33 eV that is near the real gap, or above it, gives other strengths, by resonance.", "The lowest frequency is too near zero to tell whether the crystal would distort, since for such a vibration a real one under 20 cm⁻¹ can't be told from an imaginary one."]}, "run_times": {"this_property": ["Our DFT code, r²SCAN+rVV10 finite-difference Γ-point phonons with their ground state, 2 runs (8 atoms): 78 s (192 k-points) and 11 min (9×9×9 k-mesh) on 16 vCPUs.", "Our DFT code, r²SCAN DFPT permittivity and Born charges with their ground state (8 atoms, 192 k-points, further k-points of its own for the field's response): 56 s on 16 vCPUs (AMD EPYC).", "Our DFT code, r²SCAN DFPT Raman tensors and χ⁽²⁾ with their ground state (8 atoms, 4×4×4 k-mesh, 7×7×7 k-mesh for the density and further k-points of its own for the field's response): 18 min on 16 vCPUs (Intel Xeon).", "Together these used 8.4 vCPU-hours."]}}